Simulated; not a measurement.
{"formula": "YHfAu4", "space_group": "P4/mmm", "property": "relaxed structure and formation energy", "method": {"name": "r²SCAN", "program": "our DFT code", "known_error": "On alloys and other crystals with few anions or none in our tests, it missed measured formation enthalpies by 0.05 eV per atom and volumes by 1.5% on average. Its competing phases and elements may have used any of our builds. Put on one zero, their energies agreed within 0.13 meV per atom in nine of ten, but about one magnetic run in fifty ended in another state."}, "notes": ["A learned potential took the relaxation's first steps, and DFT finished it. No distortion of lower symmetry was looked for, except any that an order of spins or orbitals brings, so the crystal may be unstable against one.", "The values with spin–orbit coupling rest on a further run, with no atom moved. All the others leave it out. In our tests on six compounds, our DFT code and VASP differed by 0.01 eV per atom on average in the coupling's effect on the formation energy.", "The hull is built from a list of measured and predicted phases of these elements, in the same method. Most of those were relaxed by a learned potential and then loosely by DFT, which in a few left the potential's cell as it was.", "In our tests the cohesive energies of 22 transition metals missed by 0.4 eV per atom on average, and a compound carries its elements' errors in proportion.", "The states at the Fermi level are averaged over about 0.1 eV.", "A label such as Au1 counts that element's sites, in the structure's order.", "The formation energy is relative to hcp Y (ferromagnetic in r²SCAN, unlike the real metal; the moments lower that metal by about 40 meV per Y atom), hcp Hf and fcc Au.", "Our list of phases has no other structure of this formula, so none was compared."], "values": {"formation_energy_eV_per_atom": -0.754, "energy_above_hull_meV_per_atom": 3, "cohesive_energy_eV_per_atom": 4.78, "band_gap_eV": 0.0, "states_at_fermi_level_per_eV_per_atom": 0.25, "unenhanced_sommerfeld_coefficient_mJ_per_K2_per_mol_of_atoms": 0.59, "density_g_per_cm3": 14.99, "volume_Å3_per_atom": 19.49, "magnetic_order": "none", "formation_energy_with_spin_orbit_eV_per_atom": -0.779, "band_gap_with_spin_orbit_eV": 0.0, "states_at_fermi_level_with_spin_orbit_per_eV_per_atom": 0.23, "dimensions_of_bonding": 3, "is_polar": false, "nearest_neighbours_Å": {"Au–Au": 2.83, "Hf–Au": 2.88, "Y–Au": 3.0}, "neighbours": {"Y": "10 Au (8 at 3.00 and 2 at 3.04 Å) and 4 Y at 3.62 Å", "Hf": "10 Au (2 at 2.88 and 8 at 2.93 Å) and 4 Hf at 3.62 Å", "Au1": "5 Au (1 at 2.83 and 4 at 2.95 Å), 4 Hf at 2.93 Å and 1 Y at 3.04 Å", "Au2": "1 Hf at 2.88 Å, 5 Au (4 at 2.95 and 1 at 3.14 Å) and 4 Y at 3.00 Å"}, "lowest_mixture_of_other_formulas": [{"formula": "HfAu2", "space_group": "I4/mmm", "share_of_atoms": 0.5, "formation_energy_eV_per_atom": -0.596, "structure_is_from": "the Materials Project"}, {"formula": "YAu2", "space_group": "I4/mmm", "share_of_atoms": 0.5, "formation_energy_eV_per_atom": -0.919, "structure_is_from": "the Materials Project"}], "energy_above_that_mixture_meV_per_atom": 3}, "structure": {"cell": {"a": 3.623, "c": 8.908}, "sites": [["Y", "1a", 0, 0, 0], ["Hf", "1d", 0.5, 0.5, 0.5], ["Au", "2g", 0, 0, 0.341], ["Au", "2h", 0.5, 0.5, 0.1762]], "relaxed_in": "r²SCAN", "before_relaxation": {"source": "a calculated one from the Open Quantum Materials Database", "space_group": "P4/mmm", "cell": {"a": 3.637, "c": 8.933}, "sites": [["Y", "1a", 0, 0, 0], ["Hf", "1d", 0.5, 0.5, 0.5], ["Au", "2g", 0, 0, 0.341], ["Au", "2h", 0.5, 0.5, 0.1752]]}}, "notes_on_the_results": {"notes": ["No lower state came from starting with parallel or opposed spins."]}, "run_times": {"relaxation_and_ground_state": ["The learned potential PET-MAD, first guess at the structure, which DFT may not use (6 atoms): 15 s on 4 vCPUs (AMD EPYC).", "Our DFT code, r²SCAN single point, 10 runs: from 7 s (6 atoms, 256 k-points, light settings) to 36 s (12 atoms, 128 k-points, spin-polarised, light settings) on 4 vCPUs (AMD EPYC), summing to 3.0 min.", "Our DFT code, r²SCAN relaxation (6 atoms, 294 k-points, 4 steps): 14 s on 4 vCPUs (AMD EPYC).", "Our DFT code, r²SCAN single point with band energies (6 atoms, 384 k-points, bands at 178 k-points): 15 s on 4 vCPUs (AMD EPYC).", "Our DFT code, r²SCAN single point with density of states (6 atoms, 144 k-points, 1,152-point k-mesh for the density of states): 17 s on 4 vCPUs (AMD EPYC).", "Our DFT code, r²SCAN+SOC single point with density of states (6 atoms, 144 k-points, 1,152-point k-mesh for the density of states): 13 s on 16 vCPUs (AMD EPYC).", "Together these used 19 vCPU-minutes."]}}